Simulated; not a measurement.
{"fragment": "H", "formula": "H", "covered_by": "Cl*, 16 in the cell, or 11.4 a nm²", "face": "Al₃Ti(110)", "about": "Part of a network of reactions for the thermal atomic layer deposition of Al3Ti on itself. The slab was cut from the crystal at rev-vdW-DF2's lattice (a = 3.833, c = 8.610 Å), and is 8.1 Å thick, with its lowest 57% of atoms held and Al outermost. In rev-vdW-DF2 it had the lowest surface energy of 23 endings of 9 low-index faces that aren't polar, each in its smallest cell, at chemical potentials midway between those of the film's equilibria with its two neighbouring solids. In rev-vdW-DF2's tests of this slab with Cl, CO and an adatom, a finer k-mesh than the energies' moved an energy of adsorption by up to 0.03 eV (1.9%), a wider cell (where the site was the same) by 0.007 eV (0.5%), and more held layers by 0.07 eV (4.5%), where the percentages are of those energies' mean size.", "method": "Plane-wave PAW DFT in our DFT code. rev-vdW-DF2 made the structures and vibrations, from starts that learned potentials proposed, and r²SCAN+rVV10, optB88-vdW and RPBE are single points on those structures. optB88-vdW is close kin to rev-vdW-DF2, so their agreement shows little. RPBE has no dispersion, so it binds large fragments too weakly, to the slab and to each other. A star marks what is adsorbed. Energies are electronic, with no zero-point energy unless they say so. PET-MAD ran with D3 dispersion. The slab is Al66Ti18, with its lowest 48 atoms held, in a cell of 1.40 nm² by 25 Å, with a dipole correction. Its k-mesh is 2×2 shifted for structures and 3×3 shifted for energies, which are extrapolated from a Gaussian smearing of 0.2 eV. Each energy had a search for lower electronic states. rev-vdW-DF2's also tested for a magnet, and the other methods have spin only where it found one. In a bond or a structure the slab's atoms are marked (s) and the layer's (l), and z is from the slab's highest atom under the layer alone. Atoms count as bonded within 1.22 times the sum of their covalent radii plus 0.1 Å, and hollows of different stacking aren't told apart. Wavenumbers are with the slab held still, so by the reduced mass the stretch of a bond to one of its atoms is too low, by up to about half where that atom is much the lighter. The layer is held still too, so the stretch of a heavy atom's bond to one of its light atoms can be several times too low. The layer's copies are spectators, and whatever the equation names is added to them. Every structure has that same count, which stay whole on the slab but are arranged anew, and its energy is taken against the layer alone, as its own search arranged it, which needn't be the lowest way. What is added can squeeze the spectators into the rest of a small cell, which can cost more than on a wide face at this coverage. Only a metal atom that is added, bare or in a complex, may bond to spectators, and not if one of its ligands is their like. Any other bond to one counts as another species, and so as another step. Whether such a layer would form, or last at a process's temperature, isn't tested here.", "the_layer_alone_in_rev-vdW-DF2": {"copies_by_their_bonds": {"Cl to 2 Al": 8, "Cl to 1 Al": 3, "Cl to 2 Al and 1 Ti": 3, "Cl to 3 Al and 1 Ti": 2}, "it_rebuilds_the_face": "It moves atoms of the slab by up to about 1.7 Å."}, "known_errors": ["Against 9 binding energies of H, O and small molecules on Ru, Rh and Ir, derived from measurements, the mean absolute error was 0.33 eV (29% of the mean size) in rev-vdW-DF2, 0.49 (43%) in r²SCAN+rVV10, 0.33 (29%) in optB88-vdW and 0.29 (25%) in RPBE. In rev-vdW-DF2, all of them were too strong. RPBE's error is mostly that of NH₃ and two alkanes, which it binds too weakly or not at all. In rev-vdW-DF2, 7 differences between them of over 0.2 eV (0.61 on average) were 25% off, and 100% had the right sign. So rev-vdW-DF2 missed our pass mark (0.2 eV and 25%, with differences under 50% off and 85% right in sign). Trends between faces are barely tested. No measured case had a halogen, a precursor or a large ligand, or was on Mo or a compound.", "That check is of clean faces. Among spectators only two values were checked, water's binding among O on Ru and CO's barrier to burning among O on Rh (with 0.44 of a layer, against the measured 0.5), and the mean absolute error was 0.18 eV (20% of the mean size) in rev-vdW-DF2, 0.33 (37%) in r²SCAN+rVV10, 0.18 (21%) in optB88-vdW and 0.27 (30%) in RPBE. These are too few for a pass.", "A lower arrangement may exist. A fragment that is no step's reactant has seldom had such a start.", "Of 161 random states and tops on covered faces, a search twice as long from another seed found one lower by over 0.1 eV for 29 (18%), by 1.12 eV at most, and only a higher one for 25. It found one for 1 of the 2 that had none.", "In 14 random cases with no spin in the narrower cells, VASP's r²SCAN+rVV10 gave the saddles' heights over their two ends within 0.008 eV of this program's on average (1.0% of their mean size), and 0.04 eV at worst."], "search": "The learned potential PET-MAD relaxed 124 starts, and then 64 changes to the lowest. Some were set aside, as one of the slab's atoms left its site (40 starts); a spectator rose out of contact with the slab (7 starts); it bonded to a spectator (4 starts). Another learned potential relaxed the lowest again. DFT relaxed 5 of the proposed structures. The given state is from one that was taken from the path of a step.", "reaction": "0.5 H2(g) → H*", "its_energy_eV": {"covered": {"rev-vdW-DF2": -0.28, "r²SCAN+rVV10": -0.37, "optB88-vdW": -0.3, "RPBE": -0.12, "range": "0.25 eV, 93% of their mean size (0.09 eV without RPBE)", "signs": "agree"}, "clean": {"rev-vdW-DF2": -0.15, "r²SCAN+rVV10": -0.18, "optB88-vdW": -0.14, "RPBE": 0.01}}, "rise_from_the_clean_face_eV": {"rev-vdW-DF2": -0.13, "r²SCAN+rVV10": -0.18, "optB88-vdW": -0.16, "RPBE": -0.14, "range": "0.05 eV, 33% of their mean size (0.05 eV without RPBE)", "signs": "agree"}, "in_rev-vdW-DF2": {"bonded": "H to 2 Al and 1 Ti", "bonded_on_the_clean_face": "H to 2 Al and 1 Ti", "bonds_to_the_slab_Å": {"H1–Al(s)": [1.8, 1.82], "H1–Ti(s)": [1.88]}, "bader_charge_e": -0.87, "work_function_eV": {"the_layer_alone": 5.31, "with_it": 5.31}, "wavenumbers_cm-1": "873 1033 1312", "to_the_nearest_spectators_Å": ["H1–Cl(l) 2.60", "H1–Cl(l) 2.84", "H1–Cl(l) 3.17"], "structure_Å": "H1 0.00 0.00 -1.24; Ti(s) -1.42 0.48 -2.37; Al(s) 1.31 0.70 -2.30; Al(s) -0.19 -1.75 -0.84; Cl(l) -1.63 1.68 -0.12; Cl(l) 1.09 -1.17 1.10; Cl(l) -1.97 -1.34 0.85"}, "doubts": ["Some of these results are doubtful; see the notes after them."], "notes_on_the_results": {"doubts": ["H*, with the layer, moves an atom of the slab by about 2.02 Å, so it doesn't simply lie on the face as that was cut.", "In rev-vdW-DF2 1 of 5 starts of H* didn't stay as they were. The lowest of those moved an atom of the surface by 2.5 Å, 0.20 eV below the given state, which may be short-lived."]}, "run_times": ["a search for a fragment's layers with the learned potential PET-MAD (108 atoms): 3,457 s on 16 vCPUs (AMD EPYC).", "anneals by molecular dynamics, and relaxations with a learned potential, and not DFT (100 atoms): 93 s on one shared H100.", "relaxations with a learned potential, and not DFT, 2 runs (100 to 101 atoms): 1 to 4 s each on one shared H100.", "rev-vdW-DF2 relaxation of a slab in our DFT code, 10 runs (100 to 101 atoms): 57 to 266 s each on 16 vCPUs (AMD EPYC, Intel Xeon).", "rev-vdW-DF2 single point on a slab in our DFT code, with a search for lower electronic states, 5 runs (100 to 101 atoms): 20 to 551 s each on 16 vCPUs (AMD EPYC, Intel Xeon).", "a search for a fragment's poses with the learned potential PET-MAD (85 atoms): 64 s on 16 vCPUs (Intel Xeon).", "a search for a fragment's poses among spectators with the learned potential PET-MAD (101 atoms): 745 s on 16 vCPUs (AMD EPYC).", "r²SCAN+rVV10 single point on a slab in our DFT code, with a search for lower electronic states, 3 runs (100 to 101 atoms): 136 to 314 s each on 16 vCPUs (AMD EPYC, Intel Xeon).", "optB88-vdW single point on a slab in our DFT code, with a search for lower electronic states, 3 runs (100 to 101 atoms): 37 to 53 s each on 16 vCPUs (AMD EPYC).", "RPBE single point on a slab in our DFT code, with a search for lower electronic states, 3 runs (100 to 101 atoms): 30 to 48 s each on 16 vCPUs (AMD EPYC).", "rev-vdW-DF2 force constants of an adsorbate by finite differences in our DFT code (101 atoms): 69 s on 16 vCPUs (AMD EPYC)."]}